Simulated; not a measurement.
{"formula": "RbAgLaCl5", "space_group": "C2/c", "property": "relaxed structure and formation energy", "method": {"name": "r²SCAN+rVV10", "program": "dft"}, "notes": ["The hull is built from a list of measured and predicted phases of these elements, in the same method. Most of those were relaxed by a learned potential and then loosely by DFT, which in a few left the potential's cell as it was.", "In our tests the cohesive energies of 22 transition metals missed by 0.4 eV per atom on average, and a compound carries its elements' errors in proportion.", "A label such as Cl1 counts that element's sites, in the structure's order.", "The formation energy is relative to bcc Rb, fcc Ag, double hcp La and Cl₂ molecules.", "Our list of phases has no other structure of this formula, so none was compared.", "r²SCAN+rVV10 puts Cu's and Ag's filled d levels too high, so such a compound's gap is typically 1 to 2 eV too narrow, and can close."], "structure": {"cell": {"a": 8.652, "b": 12.386, "c": 9.973, "beta": 107.21}, "sites": [["Rb", "4e", 0, 0.3655, 0.25], ["Ag", "4e", 0, 0.6706, 0.25], ["La", "4a", 0, 0, 0], ["Cl", "4e", 0, 0.1018, 0.25], ["Cl", "8f", 0.1267, 0.1953, 0.6151], ["Cl", "8f", 0.1814, 0.4321, 0.9633]], "relaxed_in": "r²SCAN+rVV10", "before_relaxation": {"source": "a calculated one from the Alexandria database", "space_group": "C2/c", "cell": {"a": 9.144, "b": 12.782, "c": 10.519, "beta": 111.93}, "sites": [["Rb", "4e", 0, 0.3455, 0.25], ["Ag", "4e", 0, 0.6861, 0.25], ["La", "4a", 0, 0, 0], ["Cl", "4e", 0, 0.081, 0.25], ["Cl", "8f", 0.1101, 0.1981, 0.6032], ["Cl", "8f", 0.1866, 0.4434, 0.9328]]}}, "values": {"formation_energy_eV_per_atom": -2.096, "energy_above_hull_meV_per_atom": 104, "cohesive_energy_eV_per_atom": 3.94, "band_gap_eV": 3.97, "gap_is_direct": true, "least_direct_gap_eV": 3.97, "density_g_per_cm3": 3.31, "volume_Å3_per_atom": 31.9, "magnetic_order": "none", "dimensions_of_bonding": 3, "is_polar": false, "nearest_neighbours_Å": {"Ag–Cl": 2.58, "La–Cl": 2.76, "Rb–Cl": 3.2}, "neighbours": {"Rb": "9 Cl at 3.20 to 4.07 Å and 1 Ag at 3.78 Å", "Ag": "4 Cl at 2.58 Å [AgCl₄, with angles of 98, 100, 120 and 121°]", "La": "6 Cl (2 at 2.76, 2 at 2.79 and 2 at 2.80 Å) [LaCl₆ octahedron, angles 83 to 97°]", "Cl1": "2 La at 2.79 Å (126° apart) and 1 Rb at 3.27 Å", "Cl2": "1 Ag at 2.58 Å, 1 La at 2.76 Å and 2 Rb at 3.20 and 4.07 Å", "Cl3": "1 Ag at 2.58 Å, 1 La at 2.80 Å and 2 Rb at 3.36 and 3.74 Å"}, "lowest_mixture_of_other_formulas": [{"formula": "Rb2LaCl5", "space_group": "Pnma", "share_of_atoms": 0.5, "formation_energy_eV_per_atom": -2.628, "structure_is_from": "the Materials Project"}, {"formula": "AgCl", "space_group": "Fm-3m", "share_of_atoms": 0.25, "formation_energy_eV_per_atom": -0.673, "structure_is_from": "the Materials Project"}, {"formula": "LaCl3", "space_group": "P6_3/m", "share_of_atoms": 0.25, "formation_energy_eV_per_atom": -2.871, "structure_is_from": "the Materials Project"}], "energy_above_that_mixture_meV_per_atom": 104}, "notes_on_the_results": {"notes": ["DFT reaches this structure both by itself and after a learned potential has taken the relaxation's first steps. No distortion of lower symmetry was looked for, except any that an order of spins or orbitals brings, so the crystal may be unstable against one.", "Through its 4 Cl, Ag shares corners with 4 La. Through its 6 Cl, La shares corners with 4 Ag and 2 La (La–Cl–La 126°). That count leaves out Rb.", "No moments survive from a start with parallel spins.", "The band gap is direct, at Γ."], "on_the_method": {"known_error": "On compounds with a large volume per atom in our tests, it missed measured formation enthalpies by 0.06 eV per atom and volumes by 1.7% on average. Its competing phases and elements may have used any of our builds. Put on one zero, their energies agreed within 0.13 meV per atom in nine of ten, but about one magnetic run in fifty ended in another state."}}, "run_times": {"relaxation_and_ground_state": ["The learned potential PET-MAD, first guess at the structure, which DFT may not use (16 atoms): 11 s on 4 vCPUs (AMD EPYC).", "r²SCAN+rVV10 single point (16 atoms, 18 k-points, spin-polarised): 23 s on 4 vCPUs (Intel Xeon).", "r²SCAN+rVV10 single point, 2 runs (16 atoms): 13 s (18 k-points, spin-polarised) and 25 s (84 k-points) on 16 vCPUs (Intel Xeon).", "r²SCAN+rVV10 relaxation, 3 runs (16 atoms): from 7 s (12 k-points, 2 steps) to 20 s (12 k-points, 7 steps) on 16 vCPUs (Intel Xeon), summing to 40 s.", "r²SCAN+rVV10 single point with band energies (16 atoms, 18 k-points, bands at 55 k-points): 14 s on 16 vCPUs (Intel Xeon).", "r²SCAN+rVV10 single point with band energies (16 atoms, 18 k-points, bands at 5 k-points): 16 s on 4 vCPUs (Intel Xeon).", "Together these used 28 vCPU-minutes."]}}